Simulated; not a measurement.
{"formula": "Ba4PbO5", "space_group": "I4", "property": "band gap", "method": {"name": "HSE06, without phonons or spin–orbit coupling, but for the values that name the coupling", "program": "dft", "known_error": "In our tests on 150 semiconductors to which it gave 1 to 4 eV, HSE06 missed the measured gap by 0.3 eV on average, and was up to about 1 eV too narrow in ionic ones."}, "notes": ["The change that spin–orbit coupling makes to the gap is from HSE06 made self-consistent with it.", "Coordinates of k are in the reciprocal axes of the conventional cell."], "structure": {"cell": {"a": 8.592, "c": 5.591}, "sites": [["Ba", "8c", 0.1034, 0.2981, 0], ["Pb", "2a", 0, 0, 0.4957], ["O", "2a", 0, 0, 0.1111], ["O", "8c", 0.0974, 0.3023, 0.4978]], "relaxed_in": "r²SCAN", "starting_structure": "a calculated one from the Alexandria database"}, "values": {"band_gap_eV": 3.37, "gap_type": "indirect", "valence_top_at": "zone-boundary point k = (0.5, 0.5, 0.5)", "conduction_bottom_at": "zone-boundary point k = (0.5, 0.5, 0)", "least_direct_gap_eV": 3.78, "least_direct_gap_at": "zone-boundary point k = (0.5, 0.5, 0)", "band_gap_with_spin_orbit_eV": 3.37, "least_direct_gap_with_spin_orbit_eV": 3.75}, "ground_state": {"method": "r²SCAN", "program": "dft", "energy_above_hull_meV_per_atom": 33, "band_gap_eV": 2.71, "band_gap_with_spin_orbit_eV": 2.71, "magnetic_order": "none"}, "run_times": {"this_property": ["HSE06 single point with band energies, 2 runs (10 atoms): 13 s (3×3×3 k-mesh, bands at 3 k-points) and 33 s (45 k-points, bands at 5 k-points) on 16 vCPUs.", "HSE06+SOC single point with band energies (10 atoms, 3×3×3 k-mesh, bands at 3 k-points): 73 s on 16 vCPUs (AMD EPYC).", "Together these used 32 vCPU-minutes."]}}